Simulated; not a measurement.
{"formula": "RuPO4", "space_group": "Cmcm", "property": "Bader charges", "method": {"name": "r²SCAN, with Bader's analysis of the density", "program": "our DFT code", "known_error": "In our tests on over 100 crystals, our DFT code's and VASP's mean charges of an element differed by 0.01 e in the median, and by about 0.3 e at most, in perchlorates, where our DFT code's match a calculation with all the electrons."}, "notes": ["Sites are numbered by element in the order of the structure's list, and are given only where an element's atoms differ by 0.05 e or more.", "A Bader charge is not an oxidation state: in a salt it's usually smaller, and in an alloy it also counts how the atoms share the space.", "Our own script averages the atoms' charges, and gives any maximum of the density on a bond between two like atoms of a non-metal or metalloid to those atoms.", "The remaining notes are on the crystal's structure and ground state.", "r²SCAN can choose the wrong magnetic order, or give one to a crystal that really has none."], "caution": "The crystal's structure or ground state is in some doubt; see the notes after the results.", "values": {"mean_charges_e": {"Ru": 1.68, "P": 3.86, "O": -1.38}, "charges_of_unlike_sites_e": {"O1": -1.41, "O2": -1.36}, "mean_basin_volumes_Å3": {"Ru": 12.0, "P": 2.9, "O": 12.7}}, "structure": {"cell": {"a": 5.21, "b": 7.843, "c": 6.415}, "sites": [["Ru", "4a", 0, 0, 0], ["P", "4c", 0, 0.3515, 0.25], ["O", "8f", 0, 0.2519, 0.0478], ["O", "8g", 0.2462, 0.4685, 0.25]], "relaxed_in": "r²SCAN", "starting_structure": "a calculated one from the Alexandria database"}, "ground_state": {"method": "r²SCAN", "program": "our DFT code", "energy_above_hull_meV_per_atom": 35, "magnetic_order": "antiferromagnetic"}, "notes_on_the_results": {"notes": ["The remaining notes are on the crystal's structure and ground state.", "Without a U, the gap in r²SCAN of a compound with moments on an open d shell can be several times too narrow.", "The ground state leaves out spin–orbit coupling, which is strong on Ru, and can change or remove the moments, and with them the order and any gap."]}, "run_times": {"this_property": ["Our DFT code, r²SCAN single point with Bader charges (12 atoms, 320 k-points, spin-polarised): 23 s on 16 vCPUs (AMD EPYC)."]}}